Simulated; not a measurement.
{"formula": "SnNb3S6", "space_group": "P6_3/mcm", "property": "Bader charges", "method": {"name": "r²SCAN, with Bader's analysis of the density", "program": "our DFT code", "known_error": "In our tests on over 100 crystals, our DFT code's and VASP's mean charges of an element differed by 0.01 e in the median, and by about 0.3 e at most, in perchlorates, where our DFT code's match a calculation with all the electrons."}, "notes": ["A Bader charge is not an oxidation state: in a salt it's usually smaller, and in an alloy it also counts how the atoms share the space.", "Our own script averages the atoms' charges, and gives any maximum of the density on a bond between two like atoms of a non-metal or metalloid to those atoms.", "Electrons between the atoms, as in an electride, count as an atom's unless the density has a maximum there.", "The values leave out spin–orbit coupling."], "structure": {"cell": {"a": 5.827, "c": 14.479}, "sites": [["Sn", "2b", 0, 0, 0], ["Nb", "2a", 0, 0, 0.25], ["Nb", "4c", "1/3", "2/3", 0.25], ["S", "12k", 0.3347, 0, 0.1428]], "relaxed_in": "r²SCAN", "starting_structure": "a calculated one from the Materials Project"}, "values": {"mean_charges_e": {"Sn": 1.2, "Nb": 1.6, "S": -1.0}, "mean_basin_volumes_Å3": {"Sn": 24.2, "Nb": 13.1, "S": 24.6}}, "ground_state": {"method": "r²SCAN", "program": "our DFT code", "energy_above_hull_meV_per_atom": 0, "magnetic_order": "none"}, "run_times": {"this_property": ["Our DFT code, r²SCAN single point with Bader charges (20 atoms, 324 k-points): 12 s on 16 vCPUs (AMD EPYC)."]}}